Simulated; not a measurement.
{"formula": "SrCo2(PO4)2", "space_group": "P-1", "property": "surface energy and band edges", "of": {"face": "(0 0 1)", "termination": "Sr, with O at 0.54 Å beneath it as cut"}, "method": {"name": "r²SCAN+U (U = 2.3 eV on Co) on a slab", "program": "dft", "known_error": "Magnets with a gap are untested, and on ten faces of other crystals ionisation energies were on average 0.8 eV too low in r²SCAN and 0.4 eV off in HSE06, and up to 1.7 and 1.1 too low. No slab in those tests had a U."}, "notes": ["The slab was started in the crystal's magnetic order, and no other was tried at the face.", "The moments are sizes, for each element's outermost atoms, however deep those lie. Each is within a sphere whose radius is about 0.4 of its atom's shortest bond, so a change in that bond at the face changes the value by that alone.", "The cut breaks 16.3 Sr–O (2.53 to 2.65 Å) bonds per nm², for the two new faces together.", "The slab is bare and stoichiometric. A learned potential (PET-OMat) chose its cut and starting positions, from which r²SCAN+U relaxed it, with its middle held. A reconstruction may have been missed.", "The remaining notes are on the crystal's structure and ground state.", "A crystal with this formula and space group has been made, but this one began from another, predicted structure, and needn't have the same arrangement of atoms.", "In our tests on oxides, the gap in r²SCAN with a U missed measured ones by 0.5 eV on average, and was about as often too wide as too narrow.", "r²SCAN+U can choose the wrong magnetic order, or give one to a crystal that really has none."], "caution": "Some of these results are doubtful; see the notes after them.", "structure": {"cell": {"a": 5.491, "b": 6.758, "c": 9.281, "alpha": 110.48, "beta": 101.31, "gamma": 98.18}, "sites": [["Sr", "2i", 0.25, 0.202, 0.448], ["Co", "2i", 0.1412, 0.8506, 0.058], ["Co", "2i", 0.4918, 0.3983, 0.149], ["P", "2i", 0.1077, 0.5767, 0.2647], ["P", "2i", 0.3408, 0.0262, 0.8015], ["O", "2i", 0.1202, 0.954, 0.8672], ["O", "2i", 0.1199, 0.4136, 0.1001], ["O", "2i", 0.1547, 0.4763, 0.7041], ["O", "2i", 0.1625, 0.8056, 0.2669], ["O", "2i", 0.2418, 0.9964, 0.6297], ["O", "2i", 0.322, 0.5467, 0.3841], ["O", "2i", 0.4557, 0.1129, 0.1874], ["O", "2i", 0.4886, 0.2638, 0.9145]], "relaxed_in": "r²SCAN+U (U = 2.3 eV on Co)", "starting_structure": "a calculated one from the Open Quantum Materials Database", "slab": {"atoms": 156, "thickness_A": 25.1, "surface_cell": {"a": 8.08, "b": 9.29, "gamma": 78.1}}}, "values": {"surface_energy_J_per_m2": 0.8, "ionisation_energy_eV": 4.56, "electron_affinity_eV": 1.24, "gap_at_face_eV": 3.33, "tensile_surface_stress_averaged_over_directions_N_per_m": -0.1, "outer_atoms_move_out_from_slab_middle_A": {"Sr": -0.38}, "moment_within_spheres_of_topmost_atoms_μB": {"Co": 2.56}, "their_moment_within_spheres_in_the_crystal_μB": {"Co": 2.58}}, "ground_state": {"method": "r²SCAN+U", "program": "dft", "energy_above_hull_meV_per_atom": 0, "magnetic_order": "antiferromagnetic"}, "notes_on_the_results": {"notes": ["A calculation of the band edges in HSE06 failed.", "In the slab's middle, the orbitals that have a U started from the crystal's own filling. Near its faces they went on from a thinner slab's, which had started from that too. The free atoms were slightly shaken. Some or all of the outer Co ions ended in another filling than the crystal's. The outer ions' other fillings weren't searched, and one may lie lower.", "Another cut of this face gives 0.86 J/m²."]}, "run_times": {"this_property": ["The learned potential PET-OMat, first guess at the structure, which DFT may not use (52 atoms): 10 s on 4 vCPUs (AMD EPYC).", "The learned potential PET-OMat, screening and relaxations of candidate slabs, 6 runs: from 6 s (at most 96 atoms) to 20 min (at most 200 atoms, 12 faces) on 16 vCPUs (AMD EPYC), summing to 29 min.", "r²SCAN+U relaxation in a fixed cell, 9 runs (spin-polarised): from 2.4 min (52 atoms, 24 k-points, 6 steps) to 18 min (104 atoms, 4 k-points, cell with vacuum, 19 steps) on 16 vCPUs (Intel Xeon), summing to 74 min.", "r²SCAN+U single point, 11 runs (spin-polarised): from 23 s (52 atoms, 24 k-points) to 5.7 min (156 atoms, 9 k-points, cell with vacuum) on 16 vCPUs (Intel Xeon), summing to 26 min.", "r²SCAN+U single point with band energies, 4 runs (spin-polarised): from 18 s (52 atoms, 12 k-points, bands at 1 k-point) to 13 min (156 atoms, 9 k-points, bands at 17 k-points, cell with vacuum) on 16 vCPUs (Intel Xeon), summing to 24 min.", "HSE06 single point with band energies (52 atoms, 12 k-points, bands at 3 k-points, spin-polarised): 1.9 min on 32 vCPUs (Intel Xeon).", "HSE06 single point, unfinished, 2 runs (104 atoms, 4 k-points, spin-polarised, cell with vacuum): 19 h each on 32 vCPUs (Intel Xeon).", "Together these used 1242 vCPU-hours.", "These runs were for 4 cuts of its faces together."]}}